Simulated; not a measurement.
{"formula": "TlCoRhSe3", "space_group": "P2_1/m", "property": "orbital make-up of the electronic states", "method": {"name": "r²SCAN, with Löwdin's projections of the states", "program": "our DFT code", "known_error": "In our tests on 61 crystals, our DFT code and VASP agreed within 0.05 eV on a centre and 1 point on a share nine times in ten, but another choice of orbitals often changes a share by 10 to 60% of itself, and typically moves a centre by 0.1 eV, or by 0.3 for an early metal's d and 0.7 for a metal's p."}, "notes": ["Our DFT code projects the states on free atoms' orbitals, made orthogonal by Löwdin's method, and our own script averages over energy, so counts and shares are approximate.", "A shell's centre is the mean energy of the middle 80% of its filled states, over all its element's atoms, and its marks are the means around their 10% and 90% points. Its count includes its share of the bonds, so a formally empty shell has one too.", "Energies are from the valence-band top, and states are counted down to −12 eV, or −17 for Tl 6s, Tl 6p and Se 4p. A shell may have gaps between its marks, so its centre is a mean and needn't be a level. Weight in a distant band can pull a mark far out, and the centre too.", "The shares of the highest filled and the lowest empty state are means over any states that are degenerate with them. Those within 0.3 eV can differ, since a flatter band nearby can outweigh that state.", "The rest of the states lies in shells that aren't named, such as most elements' outer s, or in no orbital, as between the atoms. Most metals' empty p shells aren't projected on, so their neighbours' counts and shares take in part of that weight.", "These states are calculated without spin–orbit coupling, which would split Se 4p and Tl 6p.", "The remaining notes are on the crystal's structure and ground state.", "r²SCAN's large moments can open a gap in a chalcogenide or pnictide of Fe, Co or Ni that is really a metal, as FeSe is, though a real gap may also be over twice as wide.", "r²SCAN can choose the wrong magnetic order, or give one to a crystal that really has none."], "caution": "The crystal's structure or ground state is in some doubt; see the notes after the results.", "structure": {"cell": {"a": 8.058, "b": 3.746, "c": 9.81, "beta": 113.38}, "sites": [["Tl", "2e", 0.0198, 0.25, 0.2784], ["Co", "2e", 0.5203, 0.25, 0.6023], ["Rh", "2e", 0.4782, 0.25, 0.1559], ["Se", "2e", 0.3387, 0.25, 0.8818], ["Se", "2e", 0.6803, 0.25, 0.4369], ["Se", "2e", 0.7409, 0.25, 0.8477]], "relaxed_in": "r²SCAN", "starting_structure": "a calculated one from the Alexandria database"}, "values": {"filled_shells": {"Tl 6s": {"electrons_per_atom": 1.9, "centre_eV": -5.36, "lower_mark_eV": -7.0, "upper_mark_eV": -2.5}, "Tl 6p": {"electrons_per_atom": 1.0, "centre_eV": null, "lower_mark_eV": null, "upper_mark_eV": -0.9}, "Co 3d": {"electrons_per_atom": 7.6, "centre_eV": -2.77, "lower_mark_eV": -4.8, "upper_mark_eV": -0.7}, "Rh 4d": {"electrons_per_atom": 8.0, "centre_eV": -2.81, "lower_mark_eV": -5.1, "upper_mark_eV": -1.1}, "Se 4p": {"electrons_per_atom": 4.5, "centre_eV": -3.56, "lower_mark_eV": -5.9, "upper_mark_eV": -0.9}}, "shares_within_0.3_eV_of_the_valence_band_top_percent": {"Se 4p": 45, "Co 3d": 32, "Rh 4d": 13, "Tl 6s": 4, "Tl 6p": 3, "the rest": 3}, "shares_within_0.3_eV_of_the_conduction_band_bottom_percent": {"Co 3d": 46, "Rh 4d": 18, "Se 4p": 16, "Tl 6p": 13, "Tl 6s": 1, "the rest": 6}, "shares_of_the_highest_filled_state_percent": {"Se 4p": 59, "Co 3d": 17, "Tl 6s": 11, "Rh 4d": 5, "Tl 6p": 5, "the rest": 3}, "shares_of_the_lowest_empty_state_percent": {"Rh 4d": 31, "Co 3d": 25, "Tl 6p": 23, "Se 4p": 11, "the rest": 10}}, "ground_state": {"method": "r²SCAN", "program": "our DFT code", "energy_above_hull_meV_per_atom": 25, "magnetic_order": "antiferromagnetic"}, "notes_on_the_results": {"notes": ["Part of Tl 6p lies far down, among the s bands, which pull its lower mark down to −13.8 eV, and can pull its centre too, which comes out at −5.21 eV, so neither is given as a value.", "The remaining notes are on the crystal's structure and ground state.", "In its magnetic order, a distortion strains the crystal by up to 1.3% and shifts atoms by up to 0.08 Å, which is averaged out in the structure that is given.", "The ground state's band edges weren't searched for again with spin–orbit coupling, so its gap with that may be too wide."]}, "run_times": {"this_property": ["Our DFT code, r²SCAN single point with density of states (24 atoms, 4×4×4 k-mesh, 384-point k-mesh for the density of states, spin-polarised): 4.7 min on 16 vCPUs (AMD EPYC)."]}}